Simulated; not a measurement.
{"material": "rock-salt MgO with 4 Be for Mg in 16 formula units, with its cations in a quasi-random order, as a (001) film at +2% biaxial strain", "wanted": "its permittivity, soft modes and gap, as a capacitor's dielectric", "series": ["rock-salt MgO with n times 1 Be for Mg, with its cations in a quasi-random order, as a (001) film at +2% biaxial strain: the share changes", "rock-salt MgO with 4 Be for Mg in 16 formula units, with its cations in a quasi-random order, as a (001) film under biaxial strain: the strain changes", "rock-salt MgO with 4 Be for Mg in 16 formula units, with its cations in a quasi-random order, as a (hkl) film at +2% biaxial strain: the film's plane changes"], "method": "Plane-wave PAW DFT in VASP 6.6.1 (a patched build, r10), at 0 K and without spin, in a neutral periodic cell, Mg₁₂Be₄O₁₆. It has a cutoff of 600 eV, mostly the GW potentials, a correction for Pulay stress, and 16 k-points, moved a quarter of a step off Γ. Its cations' order is the one in that cell whose pair correlations are nearest to a random alloy's. The learned potential PET-MAD searched for distortions from 33 shaken starts, and PBEsol relaxed its lowest 3 minima and went on from the lowest. As each Be can leave its site in many ways, the stress-free cell at first had three searches, of which a later one replaced the first only if PBEsol put it 3 meV per formula unit lower. As the cell repeats, its added Be atoms form endless rows of sites under 4 Å apart. Each functional relaxed the atoms and the lattice itself, and went on downhill wherever a vibration at Γ was unstable, alone or with a strain, whose stiffness was taken from the learned potential. So only distortions with this cell's period were tried. PBEsol then relaxed the cell again from the lowest minimum of at least eight more searches, each four times as long as the first and from another seed. None ended in another form of this phase that was clearly lower. Lower forms may remain. The film is a bulk cell with no surfaces, which can stretch and shear out of its plane. Its strain is counted from the stress-free cell's lattice in the same functional, with the shear that its dopants' order gives it, and is positive in tension. Force constants are by central differences: along all 93 directions in PBEsol, and along the soft and polar ones (12 in r²SCAN+rVV10 and 13 in the LDA) in the others, with PBEsol's between the rest. Optical permittivities and Born charges are by perturbation theory, which VASP doesn't have for meta-GGAs. So each permittivity that is labelled r²SCAN+rVV10 has that functional's structure and forces, but PBEsol's optical part and Born charges on that structure. For fields of 1 MV/cm, the atoms are relaxed at fixed strain under the field's forces on their zero-field Born charges, with the symmetry that the field leaves. Gaps are on a finer mesh through Γ. A hybrid's is for the r²SCAN+rVV10 structure, as PBEsol's gap there plus the hybrid's change from it on a coarse mesh. The dielectric-dependent hybrid is PBE0 with its share of exact exchange set to 1 over PBEsol's mean optical permittivity there.", "definitions": "Permittivities are relative and at fixed strain, for one domain with classical ions at 0 K, and have no part from moving walls, hopping defects or carriers. a, b and c are the conventional axes of the ideal rock-salt structure, as this cell deforms them. Where it shears them, values along a, b and c are along the three perpendicular directions that lie nearest to them. A mean is a third of the trace. A numerical range is for every force constant being 0.1 eV/Å² stiffer or softer, and a permittivity is given as over a value where a direction that carries a dipole is too flat to resolve. The permittivity between two fields is the change in electric displacement over the change in field, each applied to the relaxed cell. An axis's soft mode is the lowest transverse vibration that gives at least a tenth of the ions' permittivity along it, or else the one that gives most. Where several give about a tenth, a slight change in the forces can change which that is. Even with no strain, a film's plane can split equal vibrations, and so their share. A negative frequency is an imaginary one. A polar distortion is one that allows a polarisation which the ions on their ideal sites wouldn't, and may be only a dopant's off-centring. Shifts are from the nearest ideal sites, less the anions' mean shift. Their polarisation has no part from the electrons, and includes that of the atoms that move around a dopant or vacancy, which isn't ferroelectricity. Space groups hold within 0.012 Å, and coordinations are Hoppe's effective ones. A cell's framework is the bonds of the cations on Mg's sites, up to 1.3 times each one's mean length. The cell counts as its phase while it keeps most of the ideal framework's bonds, gains few others, and keeps roughly its shape, so it may be tilted, distorted, or rebuilt around a dopant.", "known_errors": ["Against measurements, where the first method is judged by marks that were set beforehand. In these checks alone, a cell with any polar distortion counts as having a 1/ε of 0, since none of the measured crystals is ferroelectric.", "1/ε of rock-salt oxides at room temperature, in r²SCAN+rVV10, PBEsol and the LDA: 4 values are off by a mean 20%, 32% and 29%, or with signs −18%, −32% and −27% (mark 20%). That passes.", "1/ε between undoped oxides or their axes, in r²SCAN+rVV10, PBEsol and the LDA: 20 changes are off by 23%, 24% and 26% of their mean size (mark 50%); the sign is right in 20, 20 and 20 of 20 (mark 80%). That passes. Scored again afterwards, with each polar cell's own permittivity: 20 changes are off by 24%, 26% and 26% of their mean size; the sign is right in 20, 19 and 20 of 20.", "1/ε with doping or alloying, in rutile, perovskites and MgO, where Al in rutile has only a sign, in r²SCAN+rVV10, PBEsol and the LDA: 7 changes are off by 132%, 122% and 136% of their mean size (mark 50%); the sign is right in 8, 5 and 7 of 10 (mark 80%). That misses. Scored again afterwards, with each polar cell's own permittivity: 7 changes are off by 62%, 72% and 63% of their mean size; the sign is right in 8, 6 and 7 of 10.", "Anatase's soft mode under strain, with no measurement on strained rutile, in r²SCAN+rVV10, PBEsol and the LDA: 3 changes are off by 113%, 121% and 62% of their mean size (mark 50%); the sign is right in 3, 3 and 3 of 3 (mark 100%). That misses.", "The permittivity in a field has no check against measurements for such oxides.", "Undoped oxides' soft modes at room temperature, in r²SCAN+rVV10, PBEsol and the LDA: 11 values are off by a mean 17%, 27% and 15%, or with signs −14%, −27% and −9% (mark 15%). That misses.", "Lattice constants from rutile to RuO₂, IrO₂ and SnO₂, in r²SCAN+rVV10, PBEsol and the LDA: 6 changes are off by 10%, 17% and 16% of their mean size (mark 20%); the sign is right in 6, 6 and 6 of 6 (mark 100%). That passes.", "Undoped oxides' lattice constants at room temperature, in r²SCAN+rVV10, PBEsol and the LDA: 12 values are off by a mean 0.2%, 0.3% and 1.2%, or with signs −0.2%, −0.3% and −1.2% (mark 0.5%). That passes.", "Undoped oxides' optical permittivity, which for the first method is PBEsol's on its structure, in r²SCAN+rVV10, PBEsol and the LDA: 7 values are off by a mean 15%, 16% and 15%, or with signs 15%, 16% and 15% (mark 10%). That misses.", "Undoped oxides' gaps, mostly optical ones, in HSE06, the dielectric-dependent hybrid, r²SCAN+rVV10, PBEsol and the LDA: 18 values are off by a mean 8%, 6%, 29%, 42% and 40%, or with signs −2.6%, 3.0%, −29%, −42% and −40% (mark 10%); 11 changes are off by 38%, 20%, 38%, 48% and 43% of their mean size (mark 50%); the sign is right in 10, 11, 10, 9 and 10 of 11 (mark 80%). That passes.", "Measured films of about Mg₁₃Be₃O₁₆ have a permittivity of 18 (Lee and others), nearly twice MgO's, which this method misses: r²SCAN+rVV10 gives about 9.6, against MgO's 9.5.", "A finer k-mesh moved a soft mode's force constant by up to 0.1 eV/Å² in rutile, anatase and SrTiO₃, which is about 3% of a permittivity of 100, and 30% of one of 1,000. Equivalent axes can differ by as much. Four cases were repeated whole on finer meshes, which moved their gaps by under 1%.", "In the first 63 repeats in Quantum ESPRESSO, with other potentials, PBEsol's 1/ε differed by a median 3%. Soft crystals differed more: KTaO₃'s permittivity was about 330 here and 2,500 there, and BaO's 109 and 75.", "A doped cell is one arrangement, and not an average over them. So the arrangement, and the cell's shape, can decide the sign of a change, and of a trend with the share.", "The learned potential slightly favours polar forms. Of the first 135 cells that were searched again from another seed, two ended lower, by 1 and 4 meV per formula unit. "], "static_permittivity_normal_to_the_film": {"r²SCAN+rVV10": 8.72, "PBEsol": 9.24, "LDA": 8.88}, "static_permittivity_along_a_b_c": {"r²SCAN+rVV10": [11.1, 10.6, 8.75], "PBEsol": [11.8, 11.3, 9.27], "LDA": [11.1, 10.7, 8.91]}, "mean_static_permittivity": {"r²SCAN+rVV10": 10.2, "PBEsol": 10.8, "LDA": 10.2}, "principal_static_permittivities": {"r²SCAN+rVV10": [8.5, 10.3, 11.7], "PBEsol": [8.95, 10.9, 12.5], "LDA": [8.52, 10.2, 12.0]}, "optical_permittivity_along_a_b_c": {"PBEsol on the r²SCAN+rVV10 structure": [3.2, 3.19, 3.15], "PBEsol": [3.22, 3.21, 3.17], "LDA": [3.17, 3.16, 3.12]}, "normal to the film": {"static_permittivity's_numerical_range": {"r²SCAN+rVV10": [8.66, 8.78], "PBEsol": [9.16, 9.32], "LDA": [8.81, 8.95]}, "permittivity_between_fields_of_±1_MV_per_cm": {"r²SCAN+rVV10": 8.73, "PBEsol": 9.24, "LDA": 8.88}, "polarisation_gained_in_each_field_uC_per_cm2": {"r²SCAN+rVV10": [0.68, 0.68], "PBEsol": [0.73, 0.73], "LDA": [0.7, 0.7]}, "energy_stored_in_each_field_J_per_cm3": {"r²SCAN+rVV10": [0.34, 0.34], "PBEsol": [0.36, 0.36], "LDA": [0.35, 0.35]}}, "soft_mode_along_a_b_c_per_cm": {"r²SCAN+rVV10": [262, 318, 509], "PBEsol": [248, 303, 489], "LDA": [379, 379, 525]}, "its_share_of_the_ions'_permittivity": {"r²SCAN+rVV10": [0.12, 0.11, 0.07], "PBEsol": [0.12, 0.11, 0.07], "LDA": [0.14, 0.19, 0.08]}, "the_cell's_lowest_and_highest_optical_vibration_per_cm": {"PBEsol": [155, 942]}, "gap_eV": {"r²SCAN+rVV10": 5.34, "PBEsol": 4.35, "LDA": 4.69, "HSE06": 6.31, "dielectric-dependent hybrid": 7.71}, "dielectric-dependent_hybrid's_share_of_exact_exchange": 0.314, "space_group": {"r²SCAN+rVV10": "P1, whose arrangement is itself polar", "PBEsol": "P1, whose arrangement is itself polar", "LDA": "P1, whose arrangement is itself polar"}, "a_b_c_A": {"r²SCAN+rVV10": [4.234, 4.225, 4.121], "PBEsol": [4.252, 4.246, 4.137], "LDA": [4.198, 4.196, 4.088]}, "angles_deg": {"r²SCAN+rVV10": [91.5, 91.4, 88.5], "PBEsol": [91.5, 91.3, 88.6], "LDA": [91.4, 91.2, 88.7]}, "volume_per_formula_unit_A3": {"r²SCAN+rVV10": 18.41, "PBEsol": 18.66, "LDA": 17.99}, "mean_polar_shift_of_Mg_along_a_b_c_A": {"r²SCAN+rVV10": [-0.06, -0.057, 0.064], "PBEsol": [-0.062, -0.059, 0.064], "LDA": [-0.058, -0.056, 0.06]}, "polarisation_of_the_ions'_shifts_by_formal_charges_uC_per_cm2": {"r²SCAN+rVV10": 53.3, "PBEsol": 52.4, "LDA": 51.9}, "as_a_film": {"normal_along_a_b_c": [0.01, 0.01, 1.0], "mean_stress_in_the_plane_GPa": {"r²SCAN+rVV10": 4.9, "PBEsol": 4.3, "LDA": 4.8}, "energy_over_the_stress-free_cell_meV_per_formula_unit": {"r²SCAN+rVV10": 11.4, "PBEsol": 10.2, "LDA": 11.0}}, "what_explains_them_in_r²SCAN+rVV10": {"by_element": {"Be": {"mean_bond_A": 1.597, "shortest_bond_A": 1.549, "coordination": 3.0, "largest_shift_A": 0.98, "mean_PBEsol_born_charge_along_a_b_c_e": [1.84, 1.82, 1.83]}, "Mg": {"mean_bond_A": 2.091, "shortest_bond_A": 1.973, "coordination": 5.7, "largest_shift_A": 0.27, "mean_PBEsol_born_charge_along_a_b_c_e": [1.99, 1.99, 1.97]}, "O": {"largest_shift_A": 0.31, "mean_PBEsol_born_charge_along_a_b_c_e": [-1.95, -1.95, -1.94]}}, "framework's_bonds": {"ideal": 96, "lost": 12, "new": 0}, "valence_edge": {"over_the_mean_potential_at_the_oxygen_cores_eV": 121.47, "elements'_shares": {"O": 0.97}}, "conduction_edge": {"over_the_mean_potential_at_the_oxygen_cores_eV": 126.82, "elements'_shares": {"O": 0.51, "Mg": 0.34, "Be": 0.15}}}, "changes": {"from": "rock-salt MgO with 4 Be for Mg in 16 formula units, with its cations in a quasi-random order, as a (001) film at 0% biaxial strain", "1000 over the static permittivity normal to the film": {"r²SCAN+rVV10": 13.9, "PBEsol": 13.5, "LDA": 12.6, "methods_agree_on_the_sign": "yes"}, "1000 over the mean static permittivity": {"r²SCAN+rVV10": -5.6, "PBEsol": -5.1, "LDA": -4.3, "methods_agree_on_the_sign": "yes"}, "the permittivity between fields of ±1 MV/cm normal to the film": {"r²SCAN+rVV10": -1.18, "PBEsol": -1.36, "LDA": -1.1, "methods_agree_on_the_sign": "yes"}, "the gap, in eV": {"r²SCAN+rVV10": -0.17, "PBEsol": -0.15, "LDA": -0.16, "HSE06": -0.18, "dielectric-dependent hybrid": -0.19, "methods_agree_on_the_sign": "yes"}}, "r²SCAN+rVV10_structure": {"cell_A": [[4.238, 4.224, 4.016], [4.337, 4.334, -4.225], [-4.129, 4.226, -4.125]], "fractional_positions": {"Be": "0.2213 0.9198 0.7442; 0.9937 0.9103 0.9782; 0.9852 0.6450 0.7497; 0.7583 0.3868 0.7663", "Mg": "0.0089 0.2619 0.2447; 0.2473 0.2346 0.0036; 0.9985 0.4938 0.4993; 0.4879 0.2501 0.7571; 0.2585 0.5027 0.2484; 0.2554 0.7666 0.4902; 0.5081 0.0069 0.5128; 0.7639 0.0121 0.2523; 0.7629 0.2469 0.5055; 0.5062 0.7693 0.2547; 0.4972 0.5097 0.9991; 0.7301 0.7620 0.9894", "O": "0.0142 0.0186 0.5007; 0.9742 0.2805 0.7447; 0.0039 0.5220 0.9871; 0.5195 0.0089 0.0215; 0.2741 0.0075 0.2711; 0.5209 0.5006 0.5259; 0.0109 0.7776 0.2206; 0.2257 0.5155 0.7490; 0.2513 0.2807 0.4854; 0.5127 0.2647 0.2543; 0.7564 0.0086 0.7652; 0.4575 0.7874 0.7554; 0.2334 0.7867 0.9851; 0.7482 0.5150 0.2466; 0.7400 0.2829 0.9831; 0.7737 0.7642 0.5090"}}, "run_times": ["a search with the learned potential PET-MAD, 11 runs (32 atoms): 92 to 446 s each on 16 vCPUs (AMD EPYC).", "a search with the learned potential PET-MAD, 9 runs (32 atoms): 151 to 281 s each on 32 vCPUs (AMD EPYC, Intel Xeon).", "PBEsol relaxation in VASP, 17 runs (32 atoms): 59 to 136 s each on 32 vCPUs (AMD EPYC, Intel Xeon).", "PBEsol forces on displaced atoms in VASP, 28 runs (32 atoms): 299 to 779 s each on 32 vCPUs (AMD EPYC, Intel Xeon).", "r²SCAN+rVV10 relaxation in VASP, 2 runs (32 atoms): 549 to 592 s each on 32 vCPUs (AMD EPYC).", "PBEsol permittivity and Born charges by perturbation theory in VASP, 4 runs (32 atoms): 273 to 301 s each on 32 vCPUs (AMD EPYC).", "r²SCAN+rVV10 forces on displaced atoms in VASP, 15 runs (32 atoms): 219 to 558 s each on 32 vCPUs (AMD EPYC, Intel Xeon).", "r²SCAN+rVV10 relaxation under constant forces in VASP, 4 runs (32 atoms): 285 to 459 s each on 32 vCPUs (AMD EPYC).", "PBEsol relaxation under constant forces in VASP, 4 runs (32 atoms): 93 to 648 s each on 32 vCPUs (AMD EPYC).", "LDA relaxation in VASP, 2 runs (32 atoms): 83 to 110 s each on 32 vCPUs (AMD EPYC, Intel Xeon).", "LDA forces on displaced atoms in VASP, 7 runs (32 atoms): 138 to 380 s each on 32 vCPUs (AMD EPYC, Intel Xeon).", "LDA permittivity and Born charges by perturbation theory in VASP, 2 runs (32 atoms): 225 to 254 s each on 32 vCPUs (AMD EPYC, Intel Xeon).", "LDA relaxation under constant forces in VASP, 4 runs (32 atoms): 50 to 95 s each on 32 vCPUs (AMD EPYC, Intel Xeon).", "r²SCAN+rVV10 levels on a fine mesh in VASP (32 atoms): 173 s on 32 vCPUs (AMD EPYC).", "PBEsol levels on a fine mesh in VASP, 3 runs (32 atoms): 87 to 128 s each on 32 vCPUs (AMD EPYC, Intel Xeon).", "LDA levels on a fine mesh in VASP (32 atoms): 63 s on 32 vCPUs (Intel Xeon).", "HSE06 single point in VASP, 2 runs (32 atoms): 606 to 674 s each on 32 vCPUs (AMD EPYC).", "dielectric-dependent hybrid single point in VASP (32 atoms): 364 s on 32 vCPUs (Intel Xeon)."]}